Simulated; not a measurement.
{"formula": "Mg2CrH6", "space_group": "Fm-3m", "property": "relaxed structure and formation energy", "method": {"name": "r²SCAN", "program": "dft", "known_error": "On magnetic metals in our tests, it missed measured formation enthalpies by 0.08 eV per atom and volumes by 2% on average. Its competing phases and elements may have used any of our builds. Put on one zero, their energies agreed within 0.13 meV per atom in nine of ten, but about one magnetic run in fifty ended in another state."}, "notes": ["A learned potential took the relaxation's first steps, and DFT finished it. No distortion of lower symmetry was looked for, except any that an order of spins or orbitals brings, so the crystal may be unstable against one.", "The hull is built from a list of measured and predicted phases of these elements, in the same method. Most of those were relaxed by a learned potential and then loosely by DFT, which in a few left the potential's cell as it was.", "In our tests the cohesive energies of 22 transition metals missed by 0.4 eV per atom on average, and a compound carries its elements' errors in proportion.", "The states at the Fermi level are averaged over about 0.1 eV.", "The formation energy leaves out zero-point energy, which matters with so much hydrogen.", "The formation energy is relative to hcp Mg, antiferromagnetic bcc Cr and H₂ molecules.", "Our list of phases has no other structure of this formula, so none was compared.", "r²SCAN can give a metal moments that are too large, or that the real one lacks, and can choose the wrong order."], "values": {"formation_energy_eV_per_atom": -0.137, "energy_above_hull_meV_per_atom": 55, "cohesive_energy_eV_per_atom": 2.46, "band_gap_eV": 0.0, "states_at_fermi_level_per_eV_per_atom": 0.18, "unenhanced_sommerfeld_coefficient_mJ_per_K2_per_mol_of_atoms": 0.42, "density_g_per_cm3": 2.45, "volume_Å3_per_atom": 8.02, "magnetic_order": "ferromagnetic", "kind_of_order_is_decided_in_this_method": true, "net_moment_μB_per_formula_unit": 2.0, "dimensions_of_bonding": 3, "is_polar": false, "nearest_neighbours_Å": {"Cr–H": 1.66, "Mg–H": 2.34}, "neighbours": {"Mg": "12 H at 2.34 Å [MgH₁₂ cuboctahedron]", "Cr": "6 H at 1.66 Å [CrH₆ octahedron]", "H": "1 Cr at 1.66 Å and 4 Mg at 2.34 Å"}, "shortest_distances_of_other_pairs_Å": {"Mg–Cr": 2.86, "Mg–Mg": 3.31}, "lowest_mixture_of_other_formulas": [{"formula": "Mg3CrH8", "space_group": "P2_12_12_1", "share_of_atoms": 0.889, "formation_energy_eV_per_atom": -0.216, "structure_is_from": "OQMD"}, {"formula": "CrH2", "space_group": "I4/mmm", "share_of_atoms": 0.111, "formation_energy_eV_per_atom": -0.004, "structure_is_from": "the Materials Project"}], "energy_above_that_mixture_meV_per_atom": 55}, "structure": {"cell": {"a": 6.611}, "sites": [["Mg", "8c", 0.25, 0.25, 0.25], ["Cr", "4a", 0, 0, 0], ["H", "24e", 0.2512, 0, 0]], "relaxed_in": "r²SCAN", "before_relaxation": {"source": "a calculated one from the Alexandria database", "space_group": "Fm-3m", "cell": {"a": 6.589}, "sites": [["Mg", "8c", 0.25, 0.25, 0.25], ["Cr", "4a", 0, 0, 0], ["H", "24e", 0.2535, 0, 0]]}}, "notes_on_the_results": {"notes": ["Through its 12 H, Mg shares faces with 6 Mg and 4 Cr, and corners with 12 Mg. Through its 6 H, Cr shares faces with 8 Mg.", "Its electrons could fill whole bands, but these overlap the next by at least 0.78 eV."]}, "run_times": {"relaxation_and_ground_state": ["The learned potential PET-OMat, first guess at the structure, which DFT may not use (9 atoms): 5 s on 4 vCPUs (AMD EPYC).", "r²SCAN single point, 11 runs: from 3 s (9 atoms, 5×5×5 k-mesh, spin-polarised) to 5 s (18 atoms, 216 k-points, spin-polarised, light settings) on 4 vCPUs (AMD EPYC), summing to 38 s.", "r²SCAN single point, 6 runs (spin-polarised): from 3 s (18 atoms, 256 k-points, light settings) to 16 s (36 atoms, 392 k-points) on 16 vCPUs, summing to 40 s.", "r²SCAN relaxation (9 atoms, 8×8×8 k-mesh, spin-polarised, 6 steps): 5 s on 4 vCPUs (AMD EPYC).", "r²SCAN relaxation, 3 runs (spin-polarised): from 9 s (18 atoms, 256 k-points, 7 steps) to 10 s (36 atoms, 147 k-points, 10 steps) on 16 vCPUs, summing to 28 s.", "r²SCAN single point with band energies (9 atoms, 11×11×11 k-mesh, bands at 108 k-points, spin-polarised): 4 s on 16 vCPUs (AMD EPYC).", "r²SCAN single point with band energies (9 atoms, 11×11×11 k-mesh, bands at 14 k-points, spin-polarised): 4 s on 4 vCPUs (AMD EPYC).", "Together these used 23 vCPU-minutes."]}}